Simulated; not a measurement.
{"formula": "FeNi2Pt", "space_group": "I-4m2", "property": "plasma frequency and Fermi velocity", "method": {"name": "r²SCAN", "program": "The DFT code and BoltzTraP2 26.3.1", "known_error": "In our tests on 28 metals, its plasma frequencies missed the measured ones by 13% in the median and were mostly too high, most of all in the magnets Fe and FeSn, at 1.7 and 2.6 times the measured."}, "notes": ["BoltzTraP2 interpolated the bands from 380 irreducible k-points. The sums over the Fermi surface are at 300 K, without spin–orbit coupling. The plasma frequency is Drude's, unscreened. All electrons are taken to have one mean free path λ, which isn't calculated. Correlations that make electrons heavier are left out.", "These are the figures of the magnetic order that is given, and can change much with that order.", "The remaining notes are on the crystal's structure and ground state.", "r²SCAN puts the magnetic metals Cr, Fe and Co too low in energy beside many of their compounds, so one that has been made can seem unstable, most of all where that element is among its competing phases.", "r²SCAN can give a metal moments that are too large, or that the real one lacks, and can choose the wrong order."], "values": {"plasma_frequency_eV": 5.61, "rms_fermi_velocity_1e5_m_per_s": 3.77, "resistivity_times_mean_free_path_1e-16_ohm_m2": 9.26, "lowest_plasma_frequency_eV": 5.54, "highest_plasma_frequency_eV": 5.74, "resistivity_times_mean_free_path_along_best_axis_1e-16_ohm_m2": 8.36, "resistivity_times_mean_free_path_along_worst_axis_1e-16_ohm_m2": 9.79, "spin_polarisation_of_current_percent": 69}, "structure": {"cell": {"a": 3.669, "c": 7.278}, "sites": [["Fe", "2a", 0, 0, 0], ["Ni", "2b", 0, 0, 0.5], ["Ni", "2c", 0, 0.5, 0.25], ["Pt", "2d", 0, 0.5, 0.75]], "relaxed_in": "r²SCAN", "starting_structure": "a calculated one from the Alexandria database"}, "ground_state": {"method": "r²SCAN", "program": "dft", "energy_above_hull_meV_per_atom": 32, "magnetic_order": "ferromagnetic"}, "notes_on_the_results": {"notes": ["The plasma frequency is 5.54 eV in the ab plane and 5.74 along c, with a root mean square of 5.61.", "The resistivity times λ is 9.79 × 10⁻¹⁶ Ω m² in the ab plane and 8.36 along c, with a harmonic mean of 9.26.", "The mean plasma frequency is 5.16 eV for the majority spin and 2.20 eV for the minority spin, which add in squares. In these sums the two spins have 0.15 and 0.89 states per eV and atom, with root-mean-square velocities of 9.09 and 1.60 × 10⁵ m/s. With one relaxation time, the current's spin polarisation is 69%, in favour of the majority spin.", "The remaining notes are on the crystal's structure and ground state.", "The crystal lies 32 meV per atom above another structure of this formula, one from Alexandria in space group P4/mmm."]}, "run_times": {"this_property": ["r²SCAN single point with band energies, 3 runs (4 atoms, 4,500 k-points, spin-polarised): from 16 s (bands at 153 k-points) to 22 s (bands at 380 k-points) on 16 vCPUs (AMD EPYC), summing to 59 s.", "BoltzTraP2, band interpolation and Boltzmann transport, 2 runs (4 atoms, 9 bands): 20 s (153 irreducible k-points) and 25 s (380 irreducible k-points) on 4 vCPUs (AMD EPYC).", "Together these used 19 vCPU-minutes."]}}